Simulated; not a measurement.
{"formula": "CaSb2F8", "space_group": "C2/m", "property": "lattice thermal conductivity", "of": {"temperature_K": 300}, "method": {"name": "the phonons' Boltzmann equation by relaxation times, with three-phonon and isotope scattering, and wave-like tunnelling between branches, on forces from r²SCAN+rVV10", "program": "The DFT code and phono3py 4.13, with our own scripts for the force constants", "known_error": "In our tests near 300 K, some in PBEsol, crystals that were too anharmonic for this method or had imaginary modes came out at 0.3 to 4 times the measured value."}, "notes": ["The crystal is taken as perfectly ordered, and any mixing of its elements on one kind of site, as in a solid solution, would usually lower the conductivity, and greatly if their masses differ widely.", "An element's sites are numbered in the order in which the structure lists them.", "Wavevectors q are in the reciprocal axes of the conventional cell.", "The values leave out spin–orbit coupling.", "The remaining notes are on the crystal's structure and ground state.", "The gap of a halide in r²SCAN+rVV10 is typically 25 to 35% too narrow, by our tests."], "caution": "Some of these results are doubtful; see the notes after them.", "structure": {"cell": {"a": 9.615, "b": 7.192, "c": 5.158, "beta": 106.9}, "sites": [["Ca", "2a", 0, 0, 0], ["Sb", "4i", 0.3389, 0, 0.6805], ["F", "4i", 0.1377, 0, 0.7041], ["F", "4i", 0.3891, 0, 0.0806], ["F", "8j", 0.1554, 0.2121, 0.2395]], "relaxed_in": "r²SCAN+rVV10", "starting_structure": "a calculated one from the Alexandria database"}, "values": {"conductivity_W_per_m_K": null}, "ground_state": {"method": "r²SCAN+rVV10", "program": "dft", "energy_above_hull_meV_per_atom": 23, "magnetic_order": "none"}, "notes_on_the_results": {"notes": ["The conductivity isn't settled, since the fitted force constants give imaginary phonons, among them one of 13i cm⁻¹ at q = (0, 0, 1/2) (in the Brillouin zone of C2/m), with 99% of its kinetic energy on F (51% on F3 and 29% on F2), so the crystal may be unstable at 0 K in this method, though the error from the fit or the k-points can be as large in a soft mode.", "With the imaginary modes simply left out, phono3py gives 1.3 W/(m K) at 300 K, as a mean over directions, with principal values from 1.1 to 1.6. That is by relaxation times and tunnelling, and without four-phonon scattering. It may be far off, and counts as no value. In our test in DFT, five real crystals with modes of up to 110i cm⁻¹ came out at 0.3 to 1.9 times their measured conductivities.", "Its harmonic spectrum, by frozen waves, leaves it unsettled whether any mode is imaginary. The lowest came out at 16i cm⁻¹ at q = (0, 0, 1/2)."]}, "run_times": {"this_property": ["Drawing of randomly displaced supercells: 2 s on 4 vCPUs (AMD EPYC).", "r²SCAN+rVV10 single point, 76 runs: from 4 s (55 atoms, 4 k-points) to 12 s (55 atoms, 9 k-points) on 16 vCPUs (AMD EPYC), summing to 10 min.", "r²SCAN+rVV10 single point, 56 runs: from 8 s (33 atoms, 4 k-points) to 14 s (44 atoms, 4 k-points) on 4 vCPUs (AMD EPYC), summing to 11 min.", "r²SCAN DFPT permittivity and Born charges with their ground state (11 atoms, 60 k-points, further k-points of its own for the field's response): 9 s on 16 vCPUs (AMD EPYC).", "phono3py, harmonic phonons, after a fit of force constants to given forces (11 atoms, 770 q-points): 55 s on 16 vCPUs (Intel Xeon).", "phono3py, phonon Boltzmann transport by relaxation times with three-phonon scattering, after a fit of force constants to given forces (11 atoms, 770 q-points): 2.7 min on 16 vCPUs (Intel Xeon).", "Together these used 4.5 vCPU-hours."]}}